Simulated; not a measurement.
{"formula": "La2Ru3Ir", "space_group": "R-3m", "property": "Bader charges", "method": {"name": "r²SCAN, with Bader's analysis of the density", "program": "our DFT code", "known_error": "In our tests on over 100 crystals, our DFT code's and VASP's mean charges of an element differed by 0.01 e in the median, and by about 0.3 e at most, in perchlorates, where our DFT code's match a calculation with all the electrons."}, "notes": ["A Bader charge is not an oxidation state: in a salt it's usually smaller, and in an alloy it also counts how the atoms share the space.", "Our own script averages the atoms' charges, and gives any maximum of the density on a bond between two like atoms of a non-metal or metalloid to those atoms.", "Electrons between the atoms, as in an electride, count as an atom's unless the density has a maximum there.", "The values leave out spin–orbit coupling."], "values": {"mean_charges_e": {"La": 1.35, "Ru": -0.53, "Ir": -1.12}, "mean_basin_volumes_Å3": {"La": 19.1, "Ru": 18.1, "Ir": 20.9}}, "structure": {"cell": {"a": 5.33, "c": 13.833}, "sites": [["La", "6c", 0, 0, 0.3769], ["Ru", "9d", 0.5, 0, 0.5], ["Ir", "3a", 0, 0, 0]], "relaxed_in": "r²SCAN", "starting_structure": "a calculated one from the Alexandria database"}, "ground_state": {"method": "r²SCAN", "program": "our DFT code", "energy_above_hull_meV_per_atom": 57, "magnetic_order": "none"}, "run_times": {"this_property": ["Our DFT code, r²SCAN single point with Bader charges (6 atoms, 800 k-points): 19 s on 4 vCPUs (AMD EPYC)."]}}